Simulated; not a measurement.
{"formula": "CrTi3Sb2(PO4)6", "space_group": "P1", "property": "effective masses", "method": {"name": "r²SCAN+U without spin–orbit coupling or phonons, as the bare bands' conductivity masses, averaged over each edge's carriers at 300 K", "program": "The DFT code and BoltzTraP2 26.3.1"}, "notes": ["A carrier's mass is the harmonic mean over directions.", "The distance to the next band is the least at one k-point, among the states within 0.1 eV of the edge.", "A density-of-states mass is that of one band with both spins which would hold as many carriers.", "Spin–orbit coupling on its heavy atoms can change the masses markedly.", "The moments are held in their order, which a real crystal may have lost at 300 K. Another order, even of nearly the same energy, can halve or double a heavy mass.", "Values are capped at 50 mₑ. A heavier mass is only rough, and the interpolation's noise can make it far too light.", "These masses can depend strongly on the U, and with the same U two codes differed by a quarter in one of our tests. Real carriers in such a crystal may hop as small polarons, which are left out.", "The remaining notes are on the crystal's structure and ground state.", "In our tests on oxides, the gap in r²SCAN with a U missed measured ones by 0.5 eV on average, and was about as often too wide as too narrow.", "r²SCAN+U can choose the wrong magnetic order, or give one to a crystal that really has none.", "With a U, an order of the d orbitals can distort a crystal far more than it really does."], "caution": "Some of these results are doubtful; see the notes after them.", "structure": {"cell": {"a": 8.379, "b": 8.383, "c": 9.039, "alpha": 63.2, "beta": 62.79, "gamma": 60.21}, "sites": [["Cr", "1a", 0, 0, 0], ["Ti", "1a", 0.1912, 0.2062, 0.4179], ["Ti", "1a", 0.4975, 0.5049, 0.5132], ["Ti", "1a", 0.7019, 0.7073, 0.8959], ["Sb", "1a", 0.3286, 0.3284, 0.9493], ["Sb", "1a", 0.8668, 0.8754, 0.3952], ["P", "1a", 0.0997, 0.8159, 0.709], ["P", "1a", 0.3074, 0.5975, 0.2182], ["P", "1a", 0.3862, 0.1041, 0.7103], ["P", "1a", 0.5944, 0.8824, 0.2165], ["P", "1a", 0.8136, 0.3856, 0.7096], ["P", "1a", 0.8678, 0.3132, 0.2243], ["O", "1a", 0.0044, 0.3743, 0.5588], ["O", "1a", 0.0205, 0.3061, 0.278], ["O", "1a", 0.0668, 0.8262, 0.8856], ["O", "1a", 0.086, 0.0118, 0.5693], ["O", "1a", 0.0993, 0.7604, 0.2056], ["O", "1a", 0.2231, 0.0631, 0.8715], ["O", "1a", 0.2966, 0.4082, 0.2471], ["O", "1a", 0.3077, 0.6721, 0.6517], ["O", "1a", 0.3213, 0.602, 0.3796], ["O", "1a", 0.3695, 0.1178, 0.5428], ["O", "1a", 0.3734, 0.3071, 0.6936], ["O", "1a", 0.3961, 0.0331, 0.2701], ["O", "1a", 0.4526, 0.6522, 0.0518], ["O", "1a", 0.583, 0.959, 0.7254], ["O", "1a", 0.621, 0.6897, 0.3591], ["O", "1a", 0.6423, 0.8651, 0.0416], ["O", "1a", 0.6695, 0.3851, 0.6484], ["O", "1a", 0.6778, 0.3261, 0.372], ["O", "1a", 0.7365, 0.5764, 0.7434], ["O", "1a", 0.7513, 0.9477, 0.203], ["O", "1a", 0.8387, 0.2174, 0.8722], ["O", "1a", 0.8508, 0.4588, 0.0531], ["O", "1a", 0.9405, 0.1048, 0.2046], ["O", "1a", 0.9556, 0.7504, 0.7184]], "relaxed_in": "r²SCAN+U (U = 1 eV on Cr and 1.4 eV on Ti)", "starting_structure": "a calculated one from the Alexandria database"}, "values": {"electron_mass_mₑ": 22, "electron_masses_by_direction_mₑ": {"at 16° from the normal to the ac plane": 11, "at 9° from a": 27, "at 4° from the normal to the ab plane": "over 50"}, "electron_density_of_states_mass_mₑ": 9.5, "effective_density_of_conduction_states_at_300_K_per_cm3": 7.3e+20, "distance_to_the_next_conduction_band_of_its_spin_eV": 0.0, "distance_to_the_conduction_bottom_of_the_other_spin_eV": 0.09, "hole_mass_mₑ": "over 50", "hole_masses_by_direction_mₑ": {"at 5° from a": "over 50", "at 18° from the normal to the ac plane": "over 50", "normal to the ab plane": "over 50"}, "hole_density_of_states_mass_mₑ": 9.4, "effective_density_of_valence_states_at_300_K_per_cm3": 7.2e+20, "distance_to_the_next_valence_band_of_its_spin_eV": 0.09, "distance_to_the_valence_top_of_the_other_spin_eV": 0.06}, "ground_state": {"method": "r²SCAN+U", "program": "dft", "energy_above_hull_meV_per_atom": 89, "magnetic_order": "ferrimagnetic", "kind_of_order_is_decided_in_this_method": false}, "notes_on_the_results": {"notes": ["Electrons: 11.3 mₑ at 16° from the normal to the ac plane, 26.8 at 9° from a and 85 at 4° from the normal to the ab plane, with a harmonic mean of 21.8. Their density-of-states mass, that of one band with both spins which would hold as many carriers as all their valleys do, is 9.47 mₑ. At the edge's own wavevector, the next band of its spin lies 0.05 eV higher. Among the states within 0.1 eV of the edge, that vertical distance falls to zero. The other spin's edge lies about 0.09 eV higher.", "Holes: 55 mₑ at 5° from a, 340 at 18° from the normal to the ac plane and 2200 normal to the ab plane, with a harmonic mean of 140. Their density-of-states mass, that of one band with both spins which would hold as many carriers as all their valleys do, is 9.39 mₑ. At the edge's own wavevector, the next band of its spin lies 0.13 eV lower. Among the states within 0.1 eV of the edge, that vertical distance falls to about 0.09 eV. The other spin's edge lies about 0.06 eV lower.", "The gap of these bands, 0.58 eV, is well under HSE06's, 1.28, but HSE06 can overstate the gaps of such compounds, so either may be the nearer.", "The real crystal may be a metal, without these band edges.", "The magnetic cell is twice as large as the crystal's primitive cell. That folds the bands, so the next band can be the same one, brought from another wavevector.", "The remaining notes are on the crystal's structure and ground state.", "The crystal's relaxation began in space group R3 with 36 atoms in the primitive cell, and didn't keep that symmetry.", "Started from a learned potential's guess instead, DFT relaxes the crystal into another form, with space group P1 and 13.38 Å³ per atom, which is 17 meV per atom lower, and which the energy above the hull doesn't count."], "on_the_method": {"known_error": "We have no test on magnets or on bands as narrow as its electrons' and holes', whose masses depend strongly on the functional and the U, and whose real carriers often hop as small polarons."}}, "run_times": {"this_property": ["r²SCAN+U single point with band energies, 5 runs (72 atoms, 40 k-points, spin-polarised): from 3.0 min (bands at 2 k-points) to 20 min (bands at 320 k-points) on 16 vCPUs (AMD EPYC), summing to 53 min.", "BoltzTraP2, band interpolation and Boltzmann transport (72 atoms, 33 bands, 186 irreducible k-points): 5 s on 4 vCPUs (Intel Xeon).", "Together these used 14 vCPU-hours."]}}